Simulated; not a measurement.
{"formula": "MgB4", "space_group": "Pnma", "property": "relaxed structure and ground state", "method": {"name": "optB88-vdW", "program": "VASP 6.6.1", "in_general": "The crystal is relaxed with density functional theory in VASP, a plane-wave PAW code, using optB88-vdW, a nonlocal van der Waals functional, with spin. DFT starts from a learned potential's guess (PET-MAD or PET-OMat) where that lies near the starting structure, and from the starting structure too where the guess goes far. A few collinear magnetic orders are tried wherever a moment survives, and the relaxation keeps the starting symmetry unless such an order lowers it. All this is at 0 K, for perfectly ordered crystals, without zero-point energy, spin–orbit coupling or a Hubbard U. VASP gives the energies, forces and stresses, and our own optimiser moves the atoms and the cell, with the stress corrected for the finite cutoff."}, "values": {"volume_Å3_per_atom": 8.93, "density_g_per_cm3": 2.51, "formation_energy_eV_per_atom": -0.167, "band_gap_eV": 0.36, "least_direct_gap_eV": 0.71, "magnetic_order": "none"}, "structure": {"cell": {"a": 5.511, "b": 4.393, "c": 7.381}, "sites": [["Mg", "4c", 0.0411, 0.25, 0.138], ["B", "4c", 0.0512, 0.25, 0.6486], ["B", "4c", 0.2206, 0.25, 0.8484], ["B", "8d", 0.1331, 0.0584, 0.4369]], "relaxed_in": "optB88-vdW", "starting_structure": "a measured one from the Crystallography Open Database", "before_relaxation": {"space_group": "Pnma", "cell": {"a": 5.464, "b": 4.428, "c": 7.472}, "sites": [["Mg", "4c", 0.051, 0.25, 0.136], ["B", "4c", 0.059, 0.25, 0.646], ["B", "4c", 0.225, 0.25, 0.843], ["B", "8d", 0.13, 0.058, 0.434]]}}, "measured": ["Measured at an unlisted temperature: a = 5.464 Å, b = 4.428 Å and c = 7.472 Å (Comptes Rendus Hebdomadaires des Seances de l'Academie des Sciences, Serie C, Sciences Chimiques 275, 41, 1972; COD 1511477). The relaxed volume is 1.2% smaller. In the measured cell, the relaxed fractional coordinates put every atom within 0.06 Å of its measured place."], "notes_on_the_results": {"notes": ["Relaxed MgB₄: space group Pnma, 20 atoms in the primitive cell, 8.93 Å³ per atom, 2.51 g/cm³", "Neighbours: Mg has 13 B at 2.36 to 2.99 Å and 2 Mg at 3.03 Å [2 more B at 3.14 Å]. B1 has 6 B at 1.75 to 1.83 Å and 2 Mg at 2.75 Å. B2 has 4 B (2 at 1.71, 1 at 1.75 and 1 at 1.82 Å) and 3 Mg (1 at 2.36 and 2 at 2.63 Å). B3 has 5 B at 1.68 to 1.83 Å and 3 Mg (1 at 2.42, 1 at 2.46 and 1 at 2.69 Å).", "Formation energy: −0.167 eV per atom, from hcp Mg (space group P6_3/mmc) and α-rhombohedral B (space group R-3m).", "Magnetism: no moments survive from a start with parallel spins.", "Band gap (optB88-vdW): 0.36 eV, indirect, from Γ to a point near k = (0.29, 0, 0.47). The least direct gap is 0.71 eV, at a point near k = (0, 0, 0.13). Here k is in the reciprocal axes of the conventional cell."]}, "run_times": {"this_calculation": ["VASP, optB88-vdW single point, 2 runs (20 atoms): 24 s (36 k-points, spin-polarised, light settings) and 53 s (120 k-points) on 32 vCPUs (AMD EPYC).", "The learned potential PET-OMat, finite-difference Hessian to precondition DFT's relaxation (20 atoms): 9 s on 4 vCPUs (AMD EPYC).", "VASP, optB88-vdW relaxation (20 atoms, 48 k-points, 5 steps): 2.8 min on 32 vCPUs (AMD EPYC).", "VASP, optB88-vdW single point with band energies (20 atoms, 120 k-points, bands at 172 k-points): 87 s on 32 vCPUs (AMD EPYC).", "Together these used 2.9 vCPU-hours."]}}